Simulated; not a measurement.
{"formula": "GaPO4", "space_group": "R-3", "property": "elastic stiffness", "method": {"name": "r²SCAN, from the stresses under small strains with the atoms relaxed, at 0 K", "program": "dft", "known_error": "In our tests of r²SCAN on semiconductors and insulators without moments, the bulk modulus was typically 6% from the measured one (167 crystals), and the shear modulus 4%, mostly too high (57)."}, "notes": ["The remaining notes are on the crystal's structure and ground state.", "The gap in r²SCAN is typically 20 to 30% too narrow, by our tests."], "caution": "Some of these results are doubtful; see the notes after them.", "structure": {"cell": {"a": 13.738, "c": 15.501}, "sites": [["Ga", "18f", 0.0057, 0.2286, 0.405], ["P", "18f", 0.0044, 0.2286, 0.6032], ["O", "18f", 0.0049, 0.2779, 0.514], ["O", "18f", 0.0156, 0.6307, 0.9975], ["O", "18f", 0.0713, 0.9001, 0.3987], ["O", "18f", 0.0768, 0.5331, 0.296]], "relaxed_in": "r²SCAN", "starting_structure": "a calculated one from the Materials Cloud three-dimensional crystals database, as copied in the data set Massive Atomic Diversity"}, "values": {"bulk_modulus_GPa": null, "shear_modulus_GPa": null, "young_modulus_GPa": null, "poisson_ratio": null, "elastically_stable": null, "elastic_constants_GPa": null, "density_g_per_cm3": 1.94}, "measured": ["Measured on GaPO4 (trigonal, P3121): density 3.567 g/cm³.", "Measured on GaPO4 (trigonal (quartz form), P3121): density 3.54 g/cm³ (X-ray density).", "Measured on GaPO4 (α-quartz homeotype, P3121): density 3.57 g/cm³ (single crystal, 298 K)."], "ground_state": {"method": "r²SCAN", "program": "dft", "energy_above_hull_meV_per_atom": 41, "magnetic_order": "none"}, "notes_on_the_results": {"notes": ["A strain of about 1% moves atoms by up to 0.36 Å, too far for the stresses to be taken as linear in it, so there are no reliable elastic constants. The crystal is very soft along that motion, or unstable. Atoms of the site O3, counting that element's sites in the structure's order, move furthest, one of them roughly along c, under the strain ε₃ = −1%, ε₄ = −1.5% (x along a and y in the plane of a and b).", "A linear fit to the stresses all the same gives, in GPa, C₁₁ = 27.0, C₁₂ = 21.4, C₁₃ = 21.7, C₃₃ = 43.0, C₄₄ = −4.4, C₁₄ = 0.1, C₁₅ = −0.8 (atoms relaxed under strains of about 1%, x along a and y in the plane of a and b). By those the crystal would be mechanically unstable, but such a fit can't show that it is. These numbers may be far off, and don't count as results.", "The remaining notes are on the crystal's structure and ground state.", "The crystal lies 41 meV per atom above another structure of this formula, a measured one (COD 1518035) in space group P3_121."]}, "run_times": {"this_property": ["r²SCAN relaxation in a fixed cell for the elastic constants, 4 runs (36 atoms, 3×3×3 k-mesh): from 55 s (5 steps) to 1.7 min (12 steps) on 16 vCPUs (AMD EPYC), summing to 5.4 min."]}}